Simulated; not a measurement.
{"formula": "C7H8AgN3O4", "space_group": "P-1", "property": "spin–orbit splittings at the band edges", "method": {"name": "r²SCAN with spin–orbit coupling", "program": "dft", "known_error": "In our tests on 11 semiconductors with no atom heavier than tellurium, r²SCAN's split-off energies were typically 5% under the measured ones (in Carrier and Wei, arXiv:cond-mat/0403409), while its gaps are usually too narrow, and its spin splittings have had only one test against measurement (Sakano et al., arXiv:1205.3005)."}, "notes": ["The bands, and so the gap, were made self-consistent with spin–orbit coupling, with no atom moved.", "The crystal has an inversion, which with time reversal keeps every level twofold, so no band's spins are split.", "Coordinates of k are in the reciprocal axes of the conventional cell.", "The remaining notes are on the crystal's structure and ground state.", "r²SCAN+rVV10 puts Cu's and Ag's filled d levels too high, so such a compound's gap is typically 0.6 to 1.1 eV too narrow, and can close."], "structure": {"cell": {"a": 7.086, "b": 7.184, "c": 9.884, "alpha": 86.62, "beta": 79.41, "gamma": 61.25}, "sites": [["Ag", "1a", 0, 0, 0], ["Ag", "1c", 0, 0.5, 0], ["C", "2i", 0.2436, 0.285, 0.4445], ["C", "2i", 0.2732, 0.3683, 0.198], ["C", "2i", 0.3176, 0.2423, 0.5694], ["C", "2i", 0.3645, 0.3167, 0.3277], ["C", "2i", 0.3547, 0.7491, 0.5362], ["C", "2i", 0.4308, 0.695, 0.6635], ["C", "2i", 0.4783, 0.7776, 0.4218], ["O", "2i", 0.0169, 0.213, 0.6738], ["O", "2i", 0.1036, 0.3489, 0.1959], ["O", "2i", 0.2517, 0.1824, 0.7998], ["O", "2i", 0.3619, 0.4287, 0.0961], ["N", "2i", 0.1887, 0.211, 0.6872], ["N", "2i", 0.267, 0.8867, 0.105], ["N", "2i", 0.311, 0.656, 0.7708], ["H", "2i", 0.0885, 0.2953, 0.438], ["H", "2i", 0.17, 0.6584, 0.7611], ["H", "2i", 0.1973, 0.7633, 0.5295], ["H", "2i", 0.2322, 0.8016, 0.1817], ["H", "2i", 0.2689, 1.0121, 0.146], ["H", "2i", 0.3755, 0.605, 0.858], ["H", "2i", 0.4151, 0.7898, 0.047], ["H", "2i", 0.4222, 0.8144, 0.3244]], "relaxed_in": "r²SCAN+rVV10", "starting_structure": "a measured one from the Crystallography Open Database"}, "values": {"r²SCAN_gap_without_the_coupling_eV": 1.66, "r²SCAN_gap_with_the_coupling_eV": 1.65, "valence_top_at": "zone-boundary point k = (0.5, 0, 0)", "conduction_bottom_at": "zone-boundary point k = (0, 0, 0.5)", "valence_spin_splitting_meV": 0, "valence_spin_splitting_coefficient_α_eV_Å": 0, "conduction_spin_splitting_meV": 0, "conduction_spin_splitting_coefficient_α_eV_Å": 0}, "ground_state": {"method": "r²SCAN+rVV10", "program": "dft", "energy_above_hull_meV_per_atom": 297, "magnetic_order": "none"}, "notes_on_the_results": {"notes": ["Without the coupling, neither edge is a threefold level that lies clear of the other bands, so no split-off energy is given.", "The remaining notes are on the crystal's structure and ground state.", "Its volume ends 5% smaller than in the measured structure from which it began. The calculation leaves out thermal and zero-point expansion."]}, "run_times": {"this_property": ["r²SCAN single point, 2 runs (46 atoms): 9 s (24 k-points) and 25 s (100 k-points) on 16 vCPUs (Intel Xeon).", "r²SCAN single point with band energies, 2 runs (46 atoms, 24 k-points): 12 s (bands at 14 k-points) and 29 s (bands at 104 k-points) on 16 vCPUs (Intel Xeon).", "r²SCAN+SOC single point with band energies (46 atoms, 24 k-points, with a search for the band edges over many further k-points): 36 s on 16 vCPUs (Intel Xeon).", "Together these used 30 vCPU-minutes."]}}